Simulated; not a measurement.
{"formula": "Rb2Pu2HfS6", "space_group": "C2/m", "property": "band gap", "method": {"name": "HSE06, without phonons or spin–orbit coupling", "program": "dft", "known_error": "We have no test on such magnets, and in our tests on four magnetic dioxides of actinides HSE06 missed the measured gap by 0.3 eV on average."}, "notes": ["Whether the gap is direct is judged in the zone of the magnetic cell, which is twice as large as the crystal's primitive cell and folds its bands.", "Spin–orbit coupling, which is left out, splits a partly filled f shell, and may change this gap markedly.", "The remaining notes are on the crystal's structure and ground state.", "A partly filled 5f shell has several states in r²SCAN, and a calculation can end in one that is up to 0.1 eV per atom above the lowest, with another gap and another ranking of the magnetic orders.", "r²SCAN puts the filled 5f levels of plutonium too high and the empty ones too low, so the real gap may be much wider than r²SCAN's.", "r²SCAN+rVV10 can choose the wrong magnetic order, or give one to a crystal that really has none."], "caution": "The crystal's structure or ground state is in some doubt; see the notes after the results.", "structure": {"cell": {"a": 6.961, "b": 11.83, "c": 8.056, "beta": 107.03}, "sites": [["Rb", "4g", 0, 0.1715, 0], ["Pu", "4h", 0, 0.3339, 0.5], ["Hf", "2c", 0, 0, 0.5], ["S", "4i", 0.2422, 0, 0.3132], ["S", "8j", 0.2196, 0.155, 0.6877]], "relaxed_in": "r²SCAN+rVV10", "starting_structure": "a calculated one from the Alexandria database"}, "values": {"band_gap_eV": 2.34, "gap_type": "indirect", "least_direct_gap_eV": 2.5, "band_gap_with_spin_orbit_eV": null}, "ground_state": {"method": "r²SCAN+rVV10", "program": "dft", "energy_above_hull_meV_per_atom": 10, "band_gap_eV": 0.89, "band_gap_with_spin_orbit_eV": 0.78, "magnetic_order": "antiferromagnetic"}, "notes_on_the_results": {"notes": ["HSE06 with spin–orbit coupling isn't set up here for magnets. The change that the coupling makes in r²SCAN+rVV10 would leave a gap of 2.23 eV, but what it does to this partly filled shell there needn't hold in HSE06.", "The remaining notes are on the crystal's structure and ground state.", "The ground state's moments on plutonium are the spins alone, without the orbital moments that spin–orbit coupling brings. The real moments on plutonium, and their order, may be quite different, or they may vanish.", "In its magnetic order, a distortion strains the crystal by up to 0.3%, which is averaged out in the structure that is given."]}, "run_times": {"this_property": ["HSE06 single point with band energies, 2 runs (22 atoms, 18 k-points, bands at 7 k-points, spin-polarised): 49 to 84 min each on 32 vCPUs (Intel Xeon).", "PBEsol+U single point, 2 runs (22 atoms, 6 k-points, spin-polarised): 29 s to 5.9 min each on 4 vCPUs (Intel Xeon).", "PBEsol+U search for the lowest filling of the orbitals (22 atoms, 6 k-points, spin-polarised, light settings): 6.9 min on 4 vCPUs (Intel Xeon).", "Together these used 72 vCPU-hours."]}}